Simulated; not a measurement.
{"formula": "Ta2O5", "space_group": "C2/c", "property": "a dopant's or impurity's charge states, levels and formation energy", "of": {"defect": "Si on O's site", "site": ["O", "4e", 0, 0.1033, 0.25]}, "series": ["Guests on O's site in Ta2O5 (C2/c)", "Si on O's site in different crystals"], "results": {"r²SCAN": {"method": {"name": "r²SCAN supercell at one k-point, searched from several starting structures in PBEsol, corrected for its size, and set against HSE06's band edges, with the energies of the states that are stable or nearly so from a larger supercell of 168 atoms", "program": "VASP 6.6.1 for the supercells and the alignment of the band edges, and our DFT code for the host's permittivities, gap in HSE06 and competing phases, with our own scripts for the search, the relaxations and the size correction", "known_error": "As it's run here, against 16 measured levels of s and p elements on a site (12 in Si or Ge), this method was 0.09 eV off on average, or 7% of the gap (34% at worst), where guessing mid-gap is 31% off. That passed our mark. It gave no value for 2 more. The tests of the method as it's run here weren't blind: the calculation, and our rules for which values count, were refined after results on those cases had been seen, though nothing was fitted to them. Formation energies were checked only for 8 interstitial 3d metals in Si, and were 0.43 eV (16%) from measured ones on average, and mostly too low.", "formation_energies": "They are VASP's, all lowered by 0.29 eV, which is our DFT code's difference from it on single points at a charge of +6, each with its own elements. That is because VASP's PAW files here are lighter. At a charge of −2 the shifted energy still lies about 0.36 eV below our DFT code's."}, "values": {"host_band_gap_in_HSE06_eV": 4.74, "stable_charges": null, "transition_levels": [{"charges": "+6/+4", "above_valence_band_eV": 3.42, "below_conduction_band_eV": 1.32}, {"charges": "+4/+3", "above_valence_band_eV": 3.71, "below_conduction_band_eV": 1.03}, {"charges": "+3/+2", "below_conduction_band_eV": 0.95}, {"charges": "+2/+1", "above_valence_band_eV": null, "below_conduction_band_eV": null}, {"charges": "+1/0", "above_valence_band_eV": null, "below_conduction_band_eV": null}, {"charges": "0/-2", "above_valence_band_eV": null, "below_conduction_band_eV": null}], "formation_energy_with_fermi_level_at_valence_band_top_eV": {"+6": -17.99, "+5": -14.37, "+4": -11.15, "+3": -7.44, "+2": -3.65, "+1": null, "0": null, "-1": 8.99, "-2": 13.3}, "formation_energy_with_fermi_level_in_mid_gap_eV": -3.77, "growth_for_these_energies": {"favours_the_defect": "most", "chemical_potentials_from_elements_at_0_K_eV": {"Si": -0.85, "O": -4.1}, "in_equilibrium_with": ["solid Ta₅Si₃ from the Materials Project", "solid SiO₂ from the Materials Project"]}, "unpaired_electrons": {"+6": 0, "+4": 0, "+3": 1, "+2": 0, "+1": 1, "0": 0, "-2": 0}, "capture_of_a_carrier": {"charge_before": 4, "captures": "hole", "zero_phonon_line_eV": 3.22, "relaxation_energy_eV": 1.54, "mean_phonon_energy_meV": 60, "huang_rhys_factor": 25.7, "classical_barrier_to_nonradiative_capture_eV": 0.46, "emission_peak_if_radiative_eV": 1.68}}, "bader_charges": {"method": "Bader's partition of r²SCAN's density in our DFT code, on VASP's structures and spins, in units of e. They are usually much smaller than formal charges.", "by_the_cell's_charge": {"+6": {"guest": 3.33, "atom_that_it_replaces": -1.18, "nearest_neighbours": [{"element": "O", "count": 6, "mean_charge": -1.4, "in_the_perfect_crystal": -1.21}]}, "+4": {"guest": 2.48, "atom_that_it_replaces": -1.18, "nearest_neighbours": [{"element": "O", "count": 4, "mean_charge": -1.43, "in_the_perfect_crystal": -1.16}]}, "+3": {"guest": 2.03, "atom_that_it_replaces": -1.18, "nearest_neighbours": [{"element": "O", "count": 3, "mean_charge": -1.45, "in_the_perfect_crystal": -1.16}]}, "+2": {"guest": 2.05, "atom_that_it_replaces": -1.18, "nearest_neighbours": [{"element": "O", "count": 3, "mean_charge": -1.46, "in_the_perfect_crystal": -1.16}]}, "+1": {"guest": 2.03, "atom_that_it_replaces": -1.18, "nearest_neighbours": [{"element": "O", "count": 3, "mean_charge": -1.47, "in_the_perfect_crystal": -1.16}]}, "−2": {"guest": 0.86, "atom_that_it_replaces": -1.18, "nearest_neighbours": [{"element": "O", "count": 2, "mean_charge": -1.46, "in_the_perfect_crystal": -1.16}]}}}, "second_code": {"method": "Our DFT code repeated the stable states in r²SCAN as single points on VASP's structures and spins, with its own PAW files and its own energies of the elements. It then searched each for a lower electronic state, with the spin free and the atoms held. The structures, the band edges, any change in a larger supercell and any hydrogen-like estimate are taken from the first calculation, so those aren't checked.", "levels_above_valence_band": {"(+6/+4)": {"VASP_eV": 3.42, "dft_eV": 3.49, "difference_as_percent_of_the_gap": 1.6}, "(+4/+3)": {"VASP_eV": 3.71, "dft_eV": 3.75, "difference_as_percent_of_the_gap": 0.8}, "(+3/+2)": {"dft_eV": 3.85, "difference_as_percent_of_the_gap": 1.3}}, "formation_energy_from_the_elements_in_mid_gap": {"dft_eV": -0.52, "difference_as_percent": -123.7}, "search_by_charge": {"+6": "It found no state more than 0.05 eV lower.", "+4": "It found no state more than 0.05 eV lower.", "+3": "It found no state more than 0.05 eV lower.", "+2": "It found no state more than 0.05 eV lower.", "+1": "It found no state more than 0.05 eV lower.", "−2": "It found no state more than 0.05 eV lower."}}, "g0w0": {"method": "Our DFT code ran G₀W₀ from r²SCAN, without spin–orbit coupling, on the host's own cell, with a k-mesh of 3×3×3, and on the defect's closed shells, with the supercell's 70 sites and one k-point. A closed shell's quasiparticle gives the level with the atoms held, and our own code corrects that for the cell's size, taking its charge as a point. VASP's energy of the relaxation that follows is added where an electron leaves, and subtracted where one arrives. A level that takes several electrons at once is the mean of its steps. These levels weren't converged in the cell's size or checked against measurements, and a d or f level can depend strongly on the functional from which G₀W₀ starts.", "host's_gap_eV": 4.9, "levels": {"(+4/+3)": {"r²SCAN's_level_as_percent_of_HSE06's_gap": 78, "no_value_in_G₀W₀": "Some of the charge went to a band."}, "(+3/+2)": {"r²SCAN's_level_as_percent_of_HSE06's_gap": 80, "G₀W₀'s_level_above_its_valence_band_eV": 3.8, "as_percent_of_its_gap": 78, "steps": [{"from_charge": 2, "to_charge": 3, "G₀W₀'s_level_with_the_atoms_held_eV": 2.74, "r²SCAN's_relaxation_energy_eV": 0.86, "further_fall_to_the_orientation_as_found_eV": 0.11, "note": "That relaxation is to the final state as relaxed again from its copy nearest the initial structure. The further fall is probably an artefact of this supercell and its k-point. It enters the level as a relaxation does, since the larger supercell's change counts from the orientation as found.", "change_in_a_larger_supercell_eV": 0.09}]}}}}, "HSE06": {"method": {"name": "HSE06 supercell at one k-point, with the atoms relaxed from where r²SCAN left them after a search in PBEsol, and corrected for its size, with r²SCAN's changes of energy in a larger supercell of 168 atoms", "program": "Our DFT code, after the semilocal runs in VASP 6.6.1, with our own scripts for the search, the relaxations and the size correction", "known_error": "As it's run here, against 18 measured levels of s and p elements on a site (13 in Si or Ge), this method was 0.08 eV off on average, or 9% of the gap (36% at worst), and mostly too high, where guessing mid-gap is 32% off. That passed our mark. The tests of the method as it's run here weren't blind: the calculation, and our rules for which values count, were refined after results on those cases had been seen, though nothing was fitted to them."}, "values": {"host_band_gap_eV": 4.75, "stable_charges": null, "transition_levels": [{"charges": "+6/+4", "above_valence_band_eV": 3.61, "below_conduction_band_eV": 1.14}, {"charges": "+4/+3", "above_valence_band_eV": 3.79, "below_conduction_band_eV": 0.96}, {"charges": "+3/+2", "above_valence_band_eV": 3.89, "below_conduction_band_eV": 0.86}, {"charges": "+2/-1", "above_valence_band_eV": null, "below_conduction_band_eV": null}, {"charges": "-1/-2", "above_valence_band_eV": 4.46, "below_conduction_band_eV": 0.29}]}}, "DD-RSH-CAM": {"method": {"name": "DD-RSH-CAM supercell at one k-point, with the atoms relaxed from where r²SCAN left them after a search in PBEsol, and corrected for its size, with r²SCAN's changes of energy in a larger supercell of 168 atoms", "program": "Our DFT code, after the semilocal runs in VASP 6.6.1, with our own scripts for the search, the relaxations and the size correction", "known_error": "As it's run here, against 16 measured levels of s and p elements on a site (13 in Si or Ge), this method was 0.10 eV off on average, or 10% of the gap (42% at worst), and mostly too high, where guessing mid-gap is 31% off. That passed our mark. It gave no value for 2 more. The tests of the method as it's run here weren't blind: the calculation, and our rules for which values count, were refined after results on those cases had been seen, though nothing was fitted to them."}, "values": {"host_band_gap_eV": 5.64, "stable_charges": null, "transition_levels": [{"charges": "+6/+4", "above_valence_band_eV": 4.31, "below_conduction_band_eV": 1.33}, {"charges": "+4/+3", "above_valence_band_eV": 4.42, "below_conduction_band_eV": 1.23}, {"charges": "+3/+2", "above_valence_band_eV": 4.54, "below_conduction_band_eV": 1.1}, {"charges": "+2/-1", "above_valence_band_eV": null, "below_conduction_band_eV": null}, {"charges": "-1/-2", "above_valence_band_eV": 5.12, "below_conduction_band_eV": 0.53}]}}}, "formation_energy_from_the_elements_in_mid_gap": {"about": "The guest comes from its element at 0 K, and any atom that it replaces returns to its own, so no compound limits their chemical potentials. The Fermi level is in the middle of HSE06's gap, and each method has its own lowest charge there. The elements have r²SCAN's structures and magnetic orders in each method, but for weak moments and moves worth under 0.05 eV, and any change that r²SCAN found in a larger supercell is added in each. Unless it's noted otherwise, the r²SCAN and rev-vdW-DF2 values are VASP's, shifted by our DFT code's difference from it on single points in r²SCAN. The HSE06 value comes from the same code and supercells as its levels, with no dispersion forces. The rev-vdW-DF2 value comes from single points in VASP on r²SCAN's structures and spins, at each charge within 0.5 eV of the lowest in r²SCAN. HSE06's and rev-vdW-DF2's formation energies haven't been checked against measurements. The shift of VASP's values is 0.29 eV downwards.", "r²SCAN": {"program": "VASP, shifted towards our DFT code", "charge": 6, "energy_eV": -0.52}, "HSE06": {"program": "our DFT code", "charge": 6, "energy_eV": -1.13, "by_charge_with_fermi_level_at_valence_band_top_eV": {"+6": -15.38, "+4": -8.16, "+3": -4.38, "+2": -0.49}}, "rev-vdW-DF2": {"program": "VASP, shifted towards our DFT code", "charge": 6, "energy_eV": -0.07}, "agreement": {"on_the_sign": "too near zero to tell", "spread_eV": 1.06, "spread_as_percent_of_the_mean_size": 185}}, "explaining_quantities": {"about": "These are for the first supercell, and the charges that came out stable, except those whose energy is only an estimate. Each functional relaxes from the last one's structure, and stops once it's predicted to gain under 8 meV more (16 in r²SCAN, after its first step), so distances may be a few hundredths of an Å off its own minimum, or still the last one's. One k-point can split bonds that should be equal, by as much as 6% for a soft centre in a narrow gap, and so a splitting of that size doesn't show a real distortion. A guest's move off its site may be false too. Orbitals are Kohn–Sham ones at the supercell's one k-point, which misses the band edges, and count from that functional's own valence-band top with no correction for the cell's charge, so they aren't transition levels. The nearest atoms needn't all be bonded.", "host_band_edges_on_r²SCAN's_structure_with_the_mean_potentials_aligned": {"r²SCAN": {"valence_band_top_eV": 0.0, "conduction_band_bottom_eV": 3.63}, "HSE06": {"valence_band_top_eV": -0.72, "conduction_band_bottom_eV": 4.02}}, "host_static_permittivity_in_r²SCAN_principal_values": [20.1, 29.1, 47.3], "r²SCAN": {"moments_and_shares": "within VASP's atomic spheres", "nearest_atoms_of_the_replaced_atom_Å": {"Ta": [1.91, 1.91]}, "by_charge": {"+6": {"is_settled": false, "nearest_atoms_Å": {"O": [1.74, 1.76, 1.78, 1.8, 1.9, 1.9]}, "guest_off_its_site_Å": 1.93, "largest_move_of_a_host_atom_Å": 2.92, "the_cell's_moment_μB": 0, "highest_filled_orbital": {"eV": -0.05, "percent_on_the_guest": 0}, "lowest_empty_orbital": {"eV": 3.8, "percent_on_the_guest": 0}}, "+4": {"is_settled": false, "nearest_atoms_Å": {"O": [1.75, 1.8, 1.82]}, "guest_off_its_site_Å": 2.12, "largest_move_of_a_host_atom_Å": 0.44, "the_cell's_moment_μB": 0, "highest_filled_orbital": {"eV": 2.03, "percent_on_the_guest": 13}, "lowest_empty_orbital": {"eV": 3.71, "percent_on_the_guest": 0}}, "+3": {"is_settled": false, "nearest_atoms_Å": {"O": [1.7, 1.72, 1.77]}, "guest_off_its_site_Å": 1.87, "largest_move_of_a_host_atom_Å": 0.45, "the_cell's_moment_μB": 1, "moment_on_the_guest_μB": 0.01, "highest_filled_orbital": {"eV": 2.72, "percent_on_the_guest": 4}, "lowest_empty_orbital": {"eV": 3.63, "percent_on_the_guest": 2}}, "+2": {"is_settled": false, "nearest_atoms_Å": {"O": [1.7, 1.7, 1.76]}, "guest_off_its_site_Å": 1.9, "largest_move_of_a_host_atom_Å": 0.44, "the_cell's_moment_μB": 0, "highest_filled_orbital": {"eV": 2.62, "percent_on_the_guest": 5}, "lowest_empty_orbital": {"eV": 3.64, "percent_on_the_guest": 0}}, "+1": {"is_settled": false, "nearest_atoms_Å": {"O": [1.7, 1.7, 1.75]}, "guest_off_its_site_Å": 1.92, "largest_move_of_a_host_atom_Å": 0.45, "the_cell's_moment_μB": 1, "moment_on_the_guest_μB": 0.0, "highest_filled_orbital": {"eV": 3.3, "percent_on_the_guest": 1}, "lowest_empty_orbital": {"percent_on_the_guest": 0}}, "-2": {"is_settled": false, "nearest_atoms_Å": {"O": [1.77, 1.82]}, "guest_off_its_site_Å": 1.38, "largest_move_of_a_host_atom_Å": 0.37, "the_cell's_moment_μB": 0, "highest_filled_orbital": {"eV": 3.09, "percent_on_the_guest": 4}, "lowest_empty_orbital": {"eV": 3.72, "percent_on_the_guest": 0}}}}, "HSE06": {"moments_and_shares": "Hirshfeld's and Voronoi's, in our DFT code", "nearest_atoms_of_the_replaced_atom_Å": {"Ta": [1.91, 1.91]}, "by_charge": {"+6": {"is_settled": false, "nearest_atoms_Å": {"O": [1.74, 1.76, 1.8, 1.88, 1.89]}, "guest_off_its_site_Å": 1.96, "largest_move_of_a_host_atom_Å": 2.9, "the_cell's_moment_μB": 0, "highest_filled_orbital": {"eV": -0.06, "percent_on_the_guest": 0}, "lowest_empty_orbital": {"eV": 4.95, "percent_on_the_guest": 0}}, "+4": {"is_settled": false, "nearest_atoms_Å": {"O": [1.76, 1.78, 1.82]}, "guest_off_its_site_Å": 2.1, "largest_move_of_a_host_atom_Å": 0.46, "the_cell's_moment_μB": 0, "highest_filled_orbital": {"eV": 2.5, "percent_on_the_guest": 25}, "lowest_empty_orbital": {"eV": 4.85, "percent_on_the_guest": 0}}, "+3": {"is_settled": false, "nearest_atoms_Å": {"O": [1.7, 1.72, 1.75]}, "guest_off_its_site_Å": 1.92, "largest_move_of_a_host_atom_Å": 0.44, "the_cell's_moment_μB": 1, "moment_on_the_guest_μB": 0.04, "highest_filled_orbital": {"eV": 3.3, "percent_on_the_guest": 6}, "lowest_empty_orbital": {"eV": 4.78, "percent_on_the_guest": 4}}, "+2": {"is_settled": false, "nearest_atoms_Å": {"O": [1.69, 1.73]}, "guest_off_its_site_Å": 1.96, "largest_move_of_a_host_atom_Å": 0.44, "the_cell's_moment_μB": 0, "highest_filled_orbital": {"eV": 3.04, "percent_on_the_guest": 8}, "lowest_empty_orbital": {"eV": 4.78, "percent_on_the_guest": 1}}, "-1": {"is_settled": false, "nearest_atoms_Å": {"O": [1.76, 1.81]}, "guest_off_its_site_Å": 1.4, "largest_move_of_a_host_atom_Å": 0.45, "the_cell's_moment_μB": 1, "moment_on_the_guest_μB": 0.08, "highest_filled_orbital": {"eV": 3.43, "percent_on_the_guest": 11}, "lowest_empty_orbital": {"eV": 4.73, "percent_on_the_guest": 5}}, "-2": {"is_settled": false, "nearest_atoms_Å": {"O": [1.87]}, "guest_off_its_site_Å": 1.41, "largest_move_of_a_host_atom_Å": 0.36, "the_cell's_moment_μB": 0, "highest_filled_orbital": {"eV": 3.58, "percent_on_the_guest": 10}, "lowest_empty_orbital": {"eV": 4.86, "percent_on_the_guest": 0}}}}, "DD-RSH-CAM": {"moments_and_shares": "Hirshfeld's and Voronoi's, in our DFT code", "nearest_atoms_of_the_replaced_atom_Å": {"Ta": [1.9, 1.9]}, "by_charge": {"+6": {"is_settled": false, "nearest_atoms_Å": {"O": [1.73, 1.75, 1.78, 1.86, 1.87]}, "guest_off_its_site_Å": 1.97, "largest_move_of_a_host_atom_Å": 2.89, "the_cell's_moment_μB": 0, "highest_filled_orbital": {"eV": -0.05, "percent_on_the_guest": 0}, "lowest_empty_orbital": {"eV": 5.86, "percent_on_the_guest": 0}}, "+4": {"is_settled": false, "nearest_atoms_Å": {"O": [1.69, 1.74, 1.75, 1.81]}, "guest_off_its_site_Å": 2.11, "largest_move_of_a_host_atom_Å": 0.48, "the_cell's_moment_μB": 0, "highest_filled_orbital": {"eV": 2.98, "percent_on_the_guest": 25}, "lowest_empty_orbital": {"eV": 5.76, "percent_on_the_guest": 0}}, "+3": {"is_settled": false, "nearest_atoms_Å": {"O": [1.69, 1.73]}, "guest_off_its_site_Å": 1.96, "largest_move_of_a_host_atom_Å": 0.45, "the_cell's_moment_μB": 1, "moment_on_the_guest_μB": 0.04, "highest_filled_orbital": {"eV": 3.56, "percent_on_the_guest": 6}, "lowest_empty_orbital": {"eV": 5.68, "percent_on_the_guest": 4}}, "+2": {"is_settled": false, "nearest_atoms_Å": {"O": [1.68, 1.69]}, "guest_off_its_site_Å": 2.01, "largest_move_of_a_host_atom_Å": 0.45, "the_cell's_moment_μB": 0, "highest_filled_orbital": {"eV": 3.36, "percent_on_the_guest": 8}, "lowest_empty_orbital": {"eV": 5.69, "percent_on_the_guest": 1}}, "-1": {"is_settled": false, "nearest_atoms_Å": {"O": [1.72, 1.77]}, "guest_off_its_site_Å": 1.47, "largest_move_of_a_host_atom_Å": 0.5, "the_cell's_moment_μB": 1, "moment_on_the_guest_μB": 0.08, "highest_filled_orbital": {"eV": 3.82, "percent_on_the_guest": 11}, "lowest_empty_orbital": {"eV": 5.68, "percent_on_the_guest": 4}}, "-2": {"is_settled": false, "nearest_atoms_Å": {"O": [1.75, 1.86]}, "guest_off_its_site_Å": 1.47, "largest_move_of_a_host_atom_Å": 0.38, "the_cell's_moment_μB": 0, "highest_filled_orbital": {"eV": 3.91, "percent_on_the_guest": 12}, "lowest_empty_orbital": {"eV": 5.75, "percent_on_the_guest": 0}}}}}, "structure": {"host": {"relaxed_in": "r²SCAN", "relaxed_by": "our DFT code", "cell": {"a": 12.823, "b": 4.867, "c": 5.535, "beta": 103.8}, "sites": [["Ta", "8f", 0.1403, 0.2463, 0.2657], ["O", "4e", 0, 0.1033, 0.25], ["O", "8f", 0.1103, 0.4453, 0.9752], ["O", "8f", 0.2049, 0.0705, 0.6276]], "starting_structure": "a calculated one from the Open Quantum Materials Database"}, "defect_in_r²SCAN": {"supercell_vectors_Å": [[6.411, -7.301, 0.028], [-7.755, -2.434, 5.341], [-5.068, -7.301, -5.397]], "the_16_nearest_atoms_from_the_guest_by_charge_Å": {"+6, not settled": [["O", -0.27, -0.71, -1.57], ["O", 0.64, 1.54, -0.55], ["O", 1.55, -0.73, 0.47], ["O", -0.94, -1.36, 0.72], ["O", 0.01, 0.58, 1.81], ["O", -1.73, 0.8, -0.01], ["Ta", -1.92, 0.01, 2.11], ["Ta", -1.16, 2.61, -0.73], ["Ta", -1.18, -2.62, -0.74], ["Ta", 1.64, -0.37, 2.49], ["O", 0.66, -3.14, -0.65], ["O", -1.4, 1.6, -2.66], ["Ta", -0.35, 0.06, -3.4], ["Ta", 2.42, -2.43, -0.53], ["O", -2.89, -1.59, -1.29], ["O", 2.45, -1.47, -2.1]], "+4, not settled": [["O", 1.51, 0.71, 0.38], ["O", -0.33, 0.6, -1.61], ["O", 0.54, -1.6, -0.62], ["O", -1.04, 1.35, 0.62], ["O", -2.02, -0.94, -0.14], ["Ta", -1.92, -0.09, 1.92], ["Ta", 1.96, -0.02, 2.21], ["Ta", -1.19, 2.57, -0.87], ["Ta", -1.25, -2.68, -0.87], ["O", 0.64, 3.05, -0.76], ["O", 2.73, -1.62, 1.32], ["Ta", 2.37, -2.47, -0.62], ["Ta", -0.48, -0.15, -3.46], ["Ta", 2.46, 2.41, -0.68], ["O", -2.91, 1.47, -1.42], ["O", -1.48, -1.69, -2.78]], "+3, not settled": [["O", 1.43, -0.68, 0.63], ["O", -0.39, -0.78, -1.48], ["O", -1.08, -1.14, 0.82], ["O", -0.15, 0.72, 2.2], ["O", -2.4, 0.96, 0.3], ["Ta", -1.17, 2.42, -0.43], ["Ta", -1.33, -2.56, -0.57], ["Ta", 1.66, 0.12, 2.54], ["Ta", -2.04, 0.1, 2.27], ["O", 0.5, -3.08, -0.37], ["O", -1.59, 1.58, -2.39], ["O", 2.3, -1.46, -1.87], ["Ta", -0.59, 0.11, -3.26], ["O", 1.17, 0.79, -3.05], ["Ta", 2.33, -2.48, -0.32], ["Ta", 2.38, 2.53, -0.28]], "+2, not settled": [["O", -1.43, -0.64, -0.67], ["O", 0.36, -0.76, 1.48], ["O", 1.07, -1.12, -0.84], ["O", 0.13, 0.77, -2.27], ["O", 2.39, 0.99, -0.32], ["Ta", 1.01, 2.4, 0.45], ["Ta", 1.31, -2.55, 0.57], ["Ta", 2.01, 0.16, -2.25], ["Ta", -1.67, 0.16, -2.59], ["O", -0.52, -3.04, 0.35], ["O", 1.55, 1.61, 2.36], ["O", -2.32, -1.4, 1.84], ["Ta", -2.13, 2.48, 0.29], ["Ta", 0.58, 0.13, 3.26], ["O", -1.17, 0.85, 3.05], ["Ta", -2.35, -2.41, 0.29]], "+1, not settled": [["O", -1.42, -0.62, -0.69], ["O", 0.38, -0.76, 1.48], ["O", 1.07, -1.09, -0.84], ["O", 0.15, 0.79, -2.32], ["O", 2.38, 1.01, -0.34], ["Ta", 0.97, 2.41, 0.46], ["Ta", 1.33, -2.54, 0.56], ["Ta", 2.03, 0.18, -2.26], ["O", -0.51, -3.02, 0.32], ["Ta", -1.65, 0.19, -2.62], ["Ta", -2.0, 2.46, 0.27], ["O", -2.3, -1.38, 1.83], ["O", 1.57, 1.64, 2.37], ["Ta", 0.61, 0.15, 3.25], ["Ta", -2.33, -2.39, 0.28], ["O", -1.15, 0.86, 3.06]], "-2, not settled": [["O", 0.78, -1.27, 0.96], ["O", -0.88, -1.08, -1.17], ["Ta", 1.53, 1.91, 0.09], ["Ta", -1.6, 1.97, -0.13], ["O", -1.82, -1.77, 1.32], ["Ta", 1.05, -0.16, 2.66], ["O", -0.76, 0.42, 2.79], ["O", 1.75, -1.81, -1.51], ["O", 0.61, 0.37, -2.93], ["O", 2.88, 0.54, -0.76], ["O", -2.98, 0.56, 0.6], ["O", -2.13, 1.2, -2.12], ["O", 2.19, 1.3, 2.0], ["Ta", -1.15, -0.31, -3.01], ["Ta", -1.85, -2.84, -0.21], ["Ta", 1.76, -2.92, 0.03]]}}}, "notes": {"on all the methods": ["Charges from +6 to −2 were calculated, in a supercell of 70 atoms whose images lie 9.7 Å apart. There, at one mean-value k-point, away from Γ, VASP relaxed 342 defect structures with PBEsol, and then, with r²SCAN, the best at each charge that the defect held. A relaxation stops, often at its first step in the second functional, once it is predicted to gain under 4 meV more in the first or 8 meV in the second (16 after its first step), and that gain is counted. One that runs out of steps may have up to 50 meV left. The size correction (after Kumagai and Oba) uses a static permittivity of 20 to 47 by axis. Of the structures in PBEsol, 108 began from random distortions on the reported site, at charges of +6, +5, +4, +3, +2, +1, 0, −1 and −2, and ten of these came to no usable end. Where PBEsol left other forms near the best there, the lowest few were relaxed in r²SCAN too. Last, twelve in PBEsol began from the best structure of a nearby charge. That stage, with its finds carried to nearby charges, lowered the first supercell's own state by 0.16 eV at +3 and 0.32 eV at −2. Since the first supercell's size can decide between close structures, ten more of them, at charges of +6, +4, +3 and −1, were relaxed in r²SCAN in a larger one too. No clearly lower state came of that. Each of three sites of O had its own search through the charges. The numbers here are for the site O1, on which the defect costs least in r²SCAN, to within 0.05 eV, at a charge of +1.", "The levels on the other sites are only for information, and are from r²SCAN's energies in the first supercell, counted from HSE06's valence-band top. So a lower state on another site may have been missed.", "Only the nearest neighbours are listed, so longer bonds may be left out.", "An element's sites are numbered in the order in which the structure lists them.", "Every value leaves out spin–orbit coupling, which in r²SCAN narrows the host's gap by 0.03 eV (1%).", "The host was relaxed with its symmetry kept. On a coarser k-mesh that both codes took, VASP's gap with the supercell's PAW files differs from our DFT code's in HSE06 by −0.093 eV (−2.0%), and in DD-RSH-CAM by −0.162 eV (−2.9%). The conduction-band bottom is set by our DFT code's gap, so depths below it from VASP's cells would change by as much against VASP's own.", "DD-RSH-CAM's share of exact exchange comes from the electronic permittivity in r²SCAN, and wasn't made self-consistent. Fitted to the screening in the random-phase approximation on r²SCAN's bands, its inverse range is 1.43 Å⁻¹.", "The search can still miss a lower structure. In 91 settled defects of a random sample, twelve further random starting structures at each charge that they held lowered the least energy at some Fermi level by over 0.1 eV in 11, in r²SCAN's first supercell. The median of those falls was 0.4 eV (17% of the gap), and the largest 1.9 eV. Counting unstable charges too, 27 of 424 states fell by over 0.1 eV. This record's values include no such further random structures.", "At a charge of +3 and −2, the stage with random starts replaced the search's earlier state, for a gain of under 0.5 eV. That earlier state may not have gone on to any larger supercell or hybrid, where it could be the lower. ", "To scale any error here, 0.1 eV is 2.1% of this crystal's gap in HSE06. The tests and other runs of ours that the methods' notes cite mostly used earlier builds of the programs."], "on r²SCAN": ["Aligned by the mean electrostatic potential, HSE06's valence-band top lies 0.72 eV below r²SCAN's, and its conduction-band bottom 0.39 eV above r²SCAN's, whose gap is 3.63 eV with the supercell's settings. Unless it is said below, a deep level stays put while those edges move, so its depth changes by that edge's shift.", "With r²SCAN, VASP also relaxed the states that are stable or nearly so in a larger supercell, of 168 atoms whose images lie 12.8 Å apart, and corrected them likewise. That changed their energies by +0.96 eV at +6, +0.53 eV at +5, +0.37 eV at +4, +0.24 eV at +3, +0.33 eV at +2, +0.51 eV at +1 with the electron trapped, +0.50 eV at +1 with the electron trapped in another way, +0.18 eV at 0, +0.14 eV at −1 and +0.23 eV at −2. One more state was run in that cell, but at a charge of +1, a carrier that was held in the first cell didn't stay localised there by our test, which can be too strict, so its energy is less sure. The results include those changes, while the structures and the relaxation that follows a capture are the first cell's. Any other charge takes the change of the nearest one that was repeated without a trapped carrier. Counting from the valence-band top, the first cell alone gave (+6/+4) at 3.71 eV; (+4/+2) at 3.77 eV; (+2/+1) at 4.08 eV; (+1/−2) at 4.33 eV. Not all of that is settled. A still larger cell might move (+6/+4), (+4/+3) and the formation energy by up to as much again, either way.", "The level (+6/+4) takes more than one electron at once (negative U), and there the charge +5 lies 0.20 eV higher.", "At a charge of −2, it has 2 O at 1.77 to 1.82 Å, where O had 2 Ta at 1.91 Å (of which 2 Ta are now 2.45 to 2.54 Å away), and lies 1.4 Å off the site. At a charge of +1, with one unpaired electron and 55% of the atoms' spin on two Ta, it has 3 O at 1.70 to 1.75 Å, where O had 2 Ta at 1.91 Å (of which 2 Ta are now 2.64 to 3.18 Å away), and lies 1.9 Å off the site. At a charge of +2, it has 3 O at 1.70 to 1.76 Å, where O had 2 Ta at 1.91 Å (of which 2 Ta are now 2.64 to 3.28 Å away), and lies 1.9 Å off the site. At a charge of +3, with one unpaired electron and 47% of the atoms' spin on one Ta, it has 3 O at 1.70 to 1.77 Å, where O had 2 Ta at 1.91 Å (of which 2 Ta are now 2.72 to 3.49 Å away), and lies 1.9 Å off the site.", "At a charge of +4 the defect can capture a hole from the valence-band top, which frees 3.22 eV. The atoms then move, by 4.0 amu^½ Å in mass-weighted distance, and give 1.54 eV to phonons, so the emission peaks at 1.68 eV. Of that relaxation, 0.45 eV is the correction for the cell's size, mostly for the ions' polarisation beyond it. The motion and its forces are only those within the cell. By the forces that set off that motion, the phonons' mean energy is 60 meV, and so the Huang–Rhys factor is 26. That makes the band 0.71 eV wide at half its height in the cold, and 0.79 eV at 300 K. The two states' parabolas cross 0.46 eV up, which is the classical barrier to capture without light. Any error in HSE06's gap passes into these energies. This capture is at the level (+5/+4), 3.22 eV above the valence-band top and 1.52 eV below the conduction-band bottom. That isn't among the levels above, since the state at a charge of +5 misses being stable by 0.20 eV where it comes nearest. In that state, with one unpaired electron and 46% of the atoms' spin on one Ta, it has 5 O at 1.68 to 1.81 Å, where O had 2 Ta at 1.91 Å (of which 2 Ta are now 2.90 to 3.20 Å away), and lies 2.3 Å off the site. Stiff modes rule the phonons' mean energy, so the Huang–Rhys factor is a lower bound. The hole is taken from its band's edge, though by this method it first traps itself in this crystal, by 0.50 eV, which would lower the zero-phonon line by as much. In our tests of an earlier version of this method in GaN, emission peaks were 0.15 to 0.9 eV too low, or 4 to 26% of its gap.", "At a charge of +6 the correction for the cell's size is 2.0 eV. It takes the charge as a point, and hasn't been tested here at so high a charge, so what rests on that state is less sure than usual.", "The closed shell at a charge of 0 came out unstable beside a stable open one, from whose structure it may not have been started. So a lower form or spin of it may have been missed, and its energy and levels aren't settled. At a charge of +1 the larger supercell gave no usable energy for its lowest state, so that charge's energy and levels aren't settled.", "These numbers aren't settled, and are only for information. The charges that came out stable are +6, +4, +3, +2, +1 and −2. With the Fermi level at the valence-band top, the formation energy came out at 0.35 eV at a charge of +1 and 4.80 eV at 0. Counted from the valence-band top, the runs put the level (+2/+1) at 4.01 eV and the level (+1/−2) at 4.32 eV.", "O₂ is taken as no richer than at 1000 K and 1 bar, and all else is at 0 K. With the Fermi level less than 3.00 eV above the valence-band top its energy is below zero, so it would form until it had pushed the Fermi level back.", "The size correction reaches 2.0 eV in the first supercell, so the energy at a charge of +6 and +5 is less sure. The charge +3 is stable by only 0.04 eV, which is within this method's error, so it may not be stable at all. Its structure at a charge of +6 and 0 isn't described here, and may differ by bonds that are broken or made. In such a compound of Ta, HSE06's gap may be too wide as well as too narrow, and the levels' depths err with it. The edges' error also passes into the formation energies of charged states, and of those with a shallow or localised carrier.", "The chemical potentials rest on energies at 0 K in r²SCAN, by our DFT code, of the elements, the host and any competing phases, each relaxed within its symmetry and searched for lower magnetic states in small cells. Those phases were picked from lists of known and predicted crystals by earlier calculations and learned potentials' estimates, so one may have been missed. Unmeasured cells that seem to be only the host with a little of the guest weren't counted.", "Between the charges +3 and +2 this Si's Bader charge changes by only 0.02 e, so the carriers that make that difference probably lie mostly on the host's atoms.", "Between the charges +2 and +1 this Si's Bader charge changes by only 0.02 e, so the carriers that make that difference probably lie mostly on the host's atoms.", "At a charge of +4 it has moved so far that it is really an interstitial beside a vacancy."], "on HSE06": ["Our DFT code then relaxed the perfect cell and eleven of the defect's structures in HSE06, on the same lattice. The perfect cell's atoms moved by up to 0.04 Å, which gained 0.10 eV, and the defect's structures were given the same moves beforehand. The valence-band top and the gap of 4.75 eV are HSE06's by our DFT code for the crystal's own cell, whose atoms were relaxed likewise, but on a k-mesh and with its symmetry kept. That widened the gap by 0.01 eV.", "The study in r²SCAN has these doubts. The closed shell at a charge of 0 came out unstable beside a stable open one, from whose structure it may not have been started. So a lower form or spin of it may have been missed, and its energy and levels aren't settled. At a charge of +1 the larger supercell gave no usable energy for its lowest state, so that charge's energy and levels aren't settled. The hybrid started only from its structures, so a level beside a charge of +1 and 0 isn't settled here either.", "At each structure's end our DFT code searched for a lower electronic state, with the net spin free. The atoms were held in that search, so it can miss a state that is lower only once they have moved. For the states that count it found none more than 0.03 eV lower.", "With r²SCAN, VASP also relaxed the states that are stable or nearly so in a larger supercell, of 168 atoms whose images lie 12.8 Å apart, and corrected them likewise. That changed their energies by +0.96 eV at +6, +0.53 eV at +5, +0.37 eV at +4, +0.24 eV at +3, +0.33 eV at +2, +0.50 eV at +1, +0.18 eV at 0, +0.14 eV at −1 and +0.23 eV at −2. One more state was run in that cell, but at a charge of +1, a carrier that was held in the first cell didn't stay localised there by our test, which can be too strict, so its energy is less sure. HSE06 wasn't run in that cell, and its energies at those charges are given the same changes. A still larger cell might move a level by up to as much again, either way. Any other charge takes the change of the nearest one that was repeated without a trapped carrier. Where its own electron is spread and not trapped, that state takes the change of the one without it.", "As the Fermi level rises through the gap, the defect's charge seems to go from +6 to +4, then +3, then +2, then −1, then −2. (+6/+4) lies 3.61 eV above the valence-band top and 1.14 eV below the conduction-band bottom. It takes more than one electron at once, but there the charge +1 lies 0.06 eV higher and 0 lies 0.05 eV higher, so near that a negative U isn't shown. (−1/−2) lies 4.46 eV above the valence-band top and 0.29 eV below the conduction-band bottom.", "Not all of that study's levels are settled.", "At a charge of −1, with one unpaired electron and 52% of the atoms' spin on one Ta, it has 2 O at 1.76 to 1.81 Å, where O had 2 Ta at 1.90 Å (of which 2 Ta are now 2.38 to 2.72 Å away), and lies 1.4 Å off the site. At a charge of +2, it has 3 O at 1.69 to 1.73 Å, where O had 2 Ta at 1.90 Å (of which 2 Ta are now 2.66 to 3.30 Å away), and lies 2.0 Å off the site. At a charge of +3, with one unpaired electron and 66% of the atoms' spin on two Ta, it has 3 O at 1.70 to 1.75 Å, where O had 2 Ta at 1.90 Å (of which 2 Ta are now 2.74 to 3.53 Å away), and lies 1.9 Å off the site.", "The defect's own relaxation in HSE06 gained 0.06 eV at +6, 0.07 eV at +5, 0.05 eV at +4, 0.09 eV at +3, 0.09 eV at +2, 0.07 eV at +1, 0.09 eV at 0, 0.07 eV at −1 and 0.07 eV at −2.", "The following capture's numbers are only for information, and aren't settled, since one of its two states isn't counted as stable. At a charge of +4 the defect can capture a hole from the valence-band top, which frees 3.39 eV. Of that relaxation, 0.50 eV is the correction for the cell's size, mostly for the ions' polarisation beyond it. The motion and its forces are only those within the cell. By the forces that set off that motion, the phonons' mean energy is 62 meV, and so the Huang–Rhys factor is 28. That makes the band 0.76 eV wide at half its height in the cold, and 0.84 eV at 300 K. The two states' parabolas cross 0.41 eV up, which is the classical barrier to capture without light. Any error in HSE06's gap passes into these energies. This capture is at the level (+5/+4), 3.39 eV above the valence-band top and 1.36 eV below the conduction-band bottom. That isn't among the levels above, since the state at a charge of +5 misses being stable by 0.22 eV where it comes nearest. In that state, with one unpaired electron and 43% of the atoms' spin on one Ta, it has 5 O at 1.68 to 1.81 Å, where O had 2 Ta at 1.90 Å (of which 2 Ta are now 2.89 to 3.22 Å away), and lies 2.3 Å off the site.", "That near the conduction-band bottom, and at so high a charge, (−1/−2) may not lie in the gap at all, given the error of the correction for the cell's size. At a charge of +6 the correction for the cell's size is 0.9 eV. It takes the charge as a point, and hasn't been tested here at so high a charge, so what rests on that state is less sure than usual.", "The charge +3 is stable by only 0.05 eV, which is within this method's error, so it may not be stable at all. In such a compound of Ta, HSE06's gap may be too wide as well as too narrow, and the levels' depths err with it.", "At a charge of +2 and +4 it has moved so far that it is really an interstitial beside a vacancy.", "At a charge of +1 the larger supercell changed the energy by far more than is usual, so the two cells may have relaxed to different structures, and the energies and levels there are less sure."], "on DD-RSH-CAM": ["Our DFT code then relaxed the perfect cell and eleven of the defect's structures in DD-RSH-CAM, on the same lattice. The perfect cell's atoms moved by up to 0.07 Å, which gained 0.39 eV, and the defect's structures were given the same moves beforehand. The valence-band top and the gap of 5.64 eV are DD-RSH-CAM's by our DFT code for the crystal's own cell, whose atoms were relaxed likewise, but on a k-mesh and with its symmetry kept. That widened the gap by 0.02 eV. DD-RSH-CAM's share of exact exchange falls from 100% at short range to 19% at long range, which is the inverse of the crystal's electronic permittivity, and is half way between at 0.3 Å. Where a band edge is made of d levels whose shell isn't full, DD-RSH-CAM's gap can be far too wide: by 1 to 3 eV in the monoxides from MnO to NiO (Liu et al., 2020, J. Phys.: Condens. Matter 32, 015502). In our tests it is 0.7 eV too wide in TiO₂, whose shell is empty, and in LiCoO₂, whose cobalt has no moment, it is 6.5 eV where HSE06 gives 4.2.", "The study in r²SCAN has these doubts. The closed shell at a charge of 0 came out unstable beside a stable open one, from whose structure it may not have been started. So a lower form or spin of it may have been missed, and its energy and levels aren't settled. At a charge of +1 the larger supercell gave no usable energy for its lowest state, so that charge's energy and levels aren't settled. The hybrid started only from its structures, so a level beside a charge of +1 and 0 isn't settled here either.", "At each structure's end our DFT code searched for a lower electronic state, with the net spin free. The atoms were held in that search, so it can miss a state that is lower only once they have moved. For the states that count it found none more than 0.03 eV lower.", "With r²SCAN, VASP also relaxed the states that are stable or nearly so in a larger supercell, of 168 atoms whose images lie 12.8 Å apart, and corrected them likewise. That changed their energies by +0.96 eV at +6, +0.53 eV at +5, +0.37 eV at +4, +0.24 eV at +3, +0.33 eV at +2, +0.50 eV at +1, +0.18 eV at 0, +0.14 eV at −1 and +0.23 eV at −2. One more state was run in that cell, but at a charge of +1, a carrier that was held in the first cell didn't stay localised there by our test, which can be too strict, so its energy is less sure. DD-RSH-CAM wasn't run in that cell, and its energies at those charges are given the same changes. A still larger cell might move a level by up to as much again, either way. Any other charge takes the change of the nearest one that was repeated without a trapped carrier. Where its own electron is spread and not trapped, that state takes the change of the one without it.", "As the Fermi level rises through the gap, the defect's charge seems to go from +6 to +4, then +3, then +2, then −1, then −2. (+6/+4) lies 4.31 eV above the valence-band top and 1.33 eV below the conduction-band bottom. It takes more than one electron at once (negative U), and there the charge +5 lies 0.14 eV higher. (+4/+3) lies 4.42 eV above the valence-band top and 1.23 eV below the conduction-band bottom. (+3/+2) lies 4.54 eV above the valence-band top and 1.10 eV below the conduction-band bottom. (+2/−1) isn't settled, and came out 5.04 eV above the valence-band top and 0.60 eV below the conduction-band bottom. It takes more than one electron at once, but there the charge +1 lies 0.03 eV higher and 0 lies 0.06 eV higher, so near that a negative U isn't shown. (−1/−2) lies 5.12 eV above the valence-band top and 0.53 eV below the conduction-band bottom.", "That puts (+6/+4) 1.32 eV, (+4/+3) 1.03 eV, (+3/+2) 0.95 eV, (+2/+1) 0.73 eV and (+1/−2) 0.42 eV below HSE06's conduction-band bottom. Not all of that study's levels are settled.", "At a charge of −2, it has 2 O at 1.75 to 1.86 Å, where O had 2 Ta at 1.90 Å (of which 2 Ta are now 2.43 to 2.53 Å away), and lies 1.5 Å off the site. At a charge of −1, with one unpaired electron and 57% of the atoms' spin on one Ta, it has 2 O at 1.72 to 1.77 Å, where O had 2 Ta at 1.90 Å (of which 2 Ta are now 2.38 to 2.77 Å away), and lies 1.5 Å off the site. At a charge of +3, with one unpaired electron and 51% of the atoms' spin on one Ta, it has 3 O at 1.69 to 1.73 Å, where O had 2 Ta at 1.90 Å (of which 2 Ta are now 2.75 to 3.57 Å away), and lies 2.0 Å off the site. At a charge of +4, it has 4 O at 1.69 to 1.81 Å, where O had 2 Ta at 1.90 Å (of which 2 Ta are now 2.73 to 2.99 Å away), and lies 2.1 Å off the site.", "The defect's own relaxation in DD-RSH-CAM gained 0.21 eV at +6, 0.27 eV at +5, 0.18 eV at +4, 0.30 eV at +3, 0.31 eV at +2, 0.26 eV at +1, 0.25 eV at 0, 0.21 eV at −1 and 0.15 eV at −2.", "The following capture's numbers are only for information, and aren't settled, since one of its two states isn't counted as stable. At a charge of +4 the defect can capture a hole from the valence-band top, which frees 4.17 eV. Of that relaxation, 0.52 eV is the correction for the cell's size, mostly for the ions' polarisation beyond it. The motion and its forces are only those within the cell. By the forces that set off that motion, the phonons' mean energy is 63 meV, and so the Huang–Rhys factor is 29. That makes the band 0.79 eV wide at half its height in the cold, and 0.86 eV at 300 K. The two states' parabolas cross 0.79 eV up, which is the classical barrier to capture without light. Any error in DD-RSH-CAM's gap passes into these energies. This capture is at the level (+5/+4), 4.17 eV above the valence-band top and 1.47 eV below the conduction-band bottom. That isn't among the levels above, since the state at a charge of +5 misses being stable by 0.14 eV where it comes nearest.", "At a charge of +6 the correction for the cell's size is 0.9 eV. It takes the charge as a point, and hasn't been tested here at so high a charge, so what rests on that state is less sure than usual.", "The charge +3 is stable by only 0.06 eV, which is within this method's error, so it may not be stable at all.", "At a charge of +2, +3 and +4 it has moved so far that it is really an interstitial beside a vacancy.", "At a charge of +1 the larger supercell changed the energy by far more than is usual, so the two cells may have relaxed to different structures, and the energies and levels there are less sure."]}, "run_times": ["HSE06 single point, with a search for lower states, in our DFT code, 2 runs (70 atoms): 444 to 890 s each on 8 vCPUs (AMD EPYC, Intel Xeon).", "HSE06 relaxation, with a search for lower states, in our DFT code (70 atoms): 16 s on one H200.", "HSE06 band edges of the host in our DFT code (14 atoms): 24 s on 16 vCPUs (AMD EPYC).", "HSE06 relaxation of the host's own cell in our DFT code (14 atoms): 191 s on 8 vCPUs (Intel Xeon).", "HSE06 band edges of the host in our DFT code (14 atoms): 157 s on 8 vCPUs (Intel Xeon).", "HSE06 relaxation, with a search for lower states, in our DFT code, 11 runs (70 atoms): 708 to 3,762 s each on 8 vCPUs (AMD EPYC, Intel Xeon).", "DD-RSH-CAM single point, with a search for lower states, in our DFT code, 2 runs (70 atoms): 620 to 634 s each on 8 vCPUs (AMD EPYC).", "DD-RSH-CAM relaxation, with a search for lower states, in our DFT code, 12 runs (70 atoms): 625 to 3,484 s each on 8 vCPUs (AMD EPYC, Intel Xeon).", "DD-RSH-CAM band edges of the host in our DFT code (14 atoms): 86 s on 16 vCPUs (AMD EPYC).", "DD-RSH-CAM relaxation of the host's own cell in our DFT code (14 atoms): 487 s on 8 vCPUs (Intel Xeon).", "DD-RSH-CAM band edges of the host in our DFT code (14 atoms): 159 s on 8 vCPUs (AMD EPYC).", "HSE06 single point of a reference in our DFT code, 2 runs (2 atoms): 10 to 11 s each on 8 vCPUs (AMD EPYC).", "r²SCAN single point, with a search for lower states, in our DFT code, 7 runs (70 atoms): 41 to 193 s each on 8 vCPUs (AMD EPYC, Intel Xeon).", "r²SCAN single point of a reference in our DFT code, 2 runs (2 atoms): 3 to 9 s each on 8 vCPUs (AMD EPYC).", "G₀W₀ of the host in our DFT code (14 atoms): 18 s on 16 vCPUs (AMD EPYC).", "G₀W₀ of a doped supercell in our DFT code, 2 runs (70 atoms): 235 to 444 s each on 16 vCPUs (Intel Xeon)."]}